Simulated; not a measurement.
{"formula": "Co5Ni4Ir", "space_group": "P1", "property": "magnetic ground state among collinear orders", "method": {"name": "r²SCAN", "program": "dft", "known_error": "On metals of V to Ni other than oxides and halides in our tests, it told rightly whether a magnet has a net moment or is an antiferromagnet in 82 of 96, made strong magnets' net moments 14% too large on average, and gave moments to 13 of 22 that have no magnetic order. Its competing phases and elements may have used any of our builds. Put on one zero, their energies agreed within 0.13 meV per atom in nine of ten, but about one magnetic run in fifty ended in another state."}, "notes": ["The moments are spins alone, and a site's is that within a sphere whose radius is about 0.4 of its atom's shortest bond.", "A label such as Co1 counts that element's sites, in the structure's order.", "The values with spin–orbit coupling rest on a further run, with no atom moved and the spins started along c. All the others leave it out.", "Moments that are too large can reverse the polarisation's sign, as they do in iron.", "r²SCAN puts the magnetic metals Cr, Fe and Co too low in energy beside many of their compounds, so one that has been made can seem unstable, most of all where that element is among its competing phases.", "In our tests r²SCAN made most magnetic metals' net moments too large, a few by over half. A weak moment can be several times too large, and even a large one may not be real.", "The magnetic orders were compared without spin–orbit coupling, which is strong on Ir, and can change which is lowest."], "caution": "Some of these results are doubtful; see the notes after them.", "values": {"magnetic_order": "ferromagnetic", "kind_of_order_is_decided_in_this_method": true, "net_moment_μB_per_formula_unit": 12.98, "magnetisation_T": 1.36, "site_moments_μB": {"Co1": 2.01, "Co2": 2.0, "Co3": 2.03, "Co4": 1.99, "Co5": 2.02, "Ni1": 0.78, "Ni2": 0.79, "Ni3": 0.76, "Ni4": 0.83, "Ir": 0.71}, "spin_polarisation_at_fermi_level_percent": -59, "with_spin_orbit": {"sizes_of_spin_moments_μB": {"Co": 2.01, "Ni": 0.8, "Ir": 0.7}, "net_spin_moment_μB_per_formula_unit": 13.03}, "without_it_on_the_same_k_points": {"sizes_of_spin_moments_μB": {"Co": 2.02, "Ni": 0.81, "Ir": 0.73}, "net_spin_moment_μB_per_formula_unit": 13.11}, "list_of_orders": [{"order": "parallel spins", "energy_meV_per_magnetic_atom": 0}, {"order": "spins opposed in all of the Co1–Co3 pairs at 2.45 Å, none of the Co3–Co5 pairs at 2.46 Å and none of the Co4–Co5 pairs at 2.49 Å (0.3 to 0.7 μB on only 3/4 of the Ni)", "energy_meV_per_magnetic_atom": 94}, {"order": "spins opposed in none of the Co1–Co3 pairs at 2.45 Å, none of the Co4–Ni1 pairs at 2.46 Å, all of the Co3–Co5 pairs at 2.46 Å and none of the Co4–Co5 pairs at 2.49 Å (0.7 μB on only 3/4 of the Ni and 0.4 μB on Ir)", "energy_meV_per_magnetic_atom": 98}]}, "structure": {"cell": {"a": 4.311, "b": 4.767, "c": 6.483, "alpha": 108.95, "beta": 89.93, "gamma": 116.75}, "sites": [["Co", "1a", 0, 0, 0], ["Co", "1a", 0.0498, 0.7951, 0.2972], ["Co", "1a", 0.2621, 0.2064, 0.7098], ["Co", "1a", 0.5978, 0.198, 0.1972], ["Co", "1a", 0.6548, 0.0133, 0.5056], ["Ni", "1a", 0.4049, 0.8114, 0.8085], ["Ni", "1a", 0.4613, 0.6044, 0.0978], ["Ni", "1a", 0.8052, 0.617, 0.6108], ["Ni", "1a", 0.8587, 0.4033, 0.9025], ["Ir", "1a", 0.2049, 0.4087, 0.4053]], "relaxed_in": "r²SCAN", "starting_structure": "a calculated one from the Alexandria database"}, "ground_state": {"method": "r²SCAN", "program": "dft", "energy_above_hull_meV_per_atom": 22}, "notes_on_the_results": {"notes": ["By their coarse meshes of k-points, the list's energies can be several meV off.", "The polarisation is averaged over about 0.1 eV, and is negative since it favours the minority spin.", "This is the lowest state found from 60 collinear starts. The list's distances and energies, per Co or Ni atom, are from rougher runs with fewer k-points, on the structure relaxed from parallel spins. With the two compared states relaxed and with the full k-points, the best other state lies 87 meV per Co or Ni atom higher. The list leaves out further states, from +100 up."]}}